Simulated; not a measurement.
{"formula": "Gd4TiO4Se4", "space_group": "C2/m", "property": "band gap and magnetic moments under pressure", "method": {"name": "r²SCAN, from cells of slightly less and more volume with the shape and atoms relaxed, at 0 K", "program": "dft", "known_error": "In our tests of r²SCAN on nine mostly stiff crystals without moments, the gap's dE/d ln V was on average 1.0 eV from the measured one and its dE/dP 7 meV per GPa, though a soft crystal's error per GPa can be many times that, and those tests say nothing of a magnet's slopes."}, "notes": ["The remaining notes are on the crystal's structure and ground state.", "r²SCAN can choose the wrong magnetic order, or give one to a crystal that really has none."], "caution": "Some of these results are doubtful; see the notes after them.", "values": {"gap_slope_with_pressure_meV_per_GPa": 10.8, "gap_slope_with_log_volume_eV": -0.83, "least_direct_gap_slope_with_log_volume_eV": null, "log_moment_slope_with_log_volume": 0.01, "hydrostatic_bulk_modulus_GPa": 77.2}, "structure": {"cell": {"a": 15.881, "b": 3.761, "c": 9.699, "beta": 117.85}, "sites": [["Gd", "4i", 0.2233, 0, 0.3258], ["Gd", "4i", 0.475, 0, 0.6689], ["Ti", "2a", 0, 0, 0], ["O", "4i", 0.0517, 0, 0.2204], ["O", "4i", 0.3172, 0, 0.5901], ["Se", "4i", 0.116, 0, 0.6322], ["Se", "4i", 0.3793, 0, 0.984]], "relaxed_in": "r²SCAN", "starting_structure": "a measured one from the Crystallography Open Database"}, "ground_state": {"method": "r²SCAN", "program": "dft", "energy_above_hull_meV_per_atom": 0, "band_gap_eV": 0.73, "magnetic_order": "antiferromagnetic", "kind_of_order_is_decided_in_this_method": false}, "notes_on_the_results": {"notes": ["With 2% less and more volume (steps of 0.02 in ln V), and the shape and atoms relaxed, in the same magnetic order, the pressure changes by +1.62 and −1.47 GPa, which is a bulk modulus of 77.2 GPa. Each 1% of volume changes a by 0.42%, b by 0.25% and c by 0.41%, and the angles too.", "The r²SCAN gap changes by +16 meV when squeezed and by −18 meV when stretched, so dE/d ln V is −0.83 eV and dE/dP is 10.8 meV per GPa.", "The least direct gap changes by −11 meV when squeezed and by +1 meV when stretched. Those make no single slope. The squeezed side alone gives a dE/d ln V of 0.57 eV and the stretched side 0.05, and neither counts as a result.", "The integral of the spin density's size, which is 2.18 μB per atom, changes by −0.03% when squeezed and by +0.02% when stretched, so d ln m/d ln V is 0.01.", "A slope of under 1 eV in the volume is within the method's error, so even its sign is unsure.", "The remaining notes are on the crystal's structure and ground state.", "The magnetic order is undecided, since the lowest states are too close to rank with confidence.", "At its size, the gap in r²SCAN is typically 20 to 40% too narrow, by our tests, and can be under half the real one."]}, "run_times": {"this_property": ["r²SCAN relaxation in a fixed cell, 9 runs (26 atoms, 90 k-points, spin-polarised): from 2.0 min (3 steps) to 5.9 min (4 steps) on 16 vCPUs (AMD EPYC), summing to 34 min.", "r²SCAN single point with band energies, 3 runs (26 atoms, 90 k-points, bands at 80 k-points, spin-polarised): 1.7 to 2.0 min each on 16 vCPUs (AMD EPYC), summing to 5.4 min.", "Together these used 10 vCPU-hours."]}}